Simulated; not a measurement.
{"formula": "CsRe(H3PO4)(HPO4)2", "space_group": "P-1", "property": "dielectric response", "method": {"name": "r²SCAN finite displacements for the vibrations and the Born charges, by forces and Berry phases, and HSE06 perturbation theory for the electronic permittivity, at 0 K, in its magnetic order", "program": "dft", "known_error": "In our tests of this method on magnetic insulators in which HSE06 gave a value, most of them with a U, the electronic permittivity was typically 5% from the measured one (12 crystals, whose mean errors reached 10%), and the static one typically 7% (15, many measured at room temperature, whose mean errors reached 21%), but no tested crystal was molecular or hydrogen-bonded or had a moment on a 4d or 5d metal."}, "notes": ["Perturbation theory here doesn't take r²SCAN with spin, so the electronic permittivity is HSE06's, on the same structure.", "Any group that turns in the real crystal, and would add to the static permittivity, is held here in one orientation.", "The indices and the reflectance, at normal incidence, hold well below the gap and above the vibrations, and the polarisability is by Clausius and Mossotti's relation. A single permittivity is a mean over directions, and the single index and the reflectance follow from the mean electronic permittivity. The principal indices are listed lowest first, and the birefringence is their spread.", "Tensors have x along a and y in the plane of a and b, and a Born tensor is that of the atom at its site's listed position, with a row for each direction of the field. An element's sites are numbered in the structure's order.", "The listed frequencies are harmonic, at Γ and transverse, with each degenerate set given once. Stability away from Γ wasn't calculated.", "The values leave out spin–orbit coupling.", "The remaining notes are on the crystal's structure and ground state.", "The magnetic orders were compared without spin–orbit coupling, which is strong on Re, and can change which is lowest.", "r²SCAN can choose the wrong magnetic order, or give one to a crystal that really has none."], "caution": "Some of these results are doubtful; see the notes after them.", "values": {"static_permittivity": 6.24, "electronic_permittivity": 2.5, "ionic_permittivity": 3.74, "refractive_index": 1.58, "principal_refractive_indices": [1.562, 1.585, 1.6], "birefringence": 0.038, "reflectance_below_the_gap": 0.051, "electronic_polarisability_Å3_per_formula_unit": 22.3, "static_permittivity_tensor": [[5.91, -0.54, -0.3], [-0.54, 5.82, -0.38], [-0.3, -0.38, 6.99]], "electronic_permittivity_tensor": [[2.52, -0.04, 0.01], [-0.04, 2.47, -0.04], [0.01, -0.04, 2.52]], "born_charges_e": [{"site": "Cs", "mean": 1.36, "tensor": [[1.31, 0, -0.02], [0.05, 1.33, 0], [-0.02, -0.05, 1.43]]}, {"site": "Re", "mean": 3.05, "tensor": [[3.44, -0.19, -0.17], [0.17, 3.35, 0.25], [-0.18, 0.19, 2.37]]}, {"site": "H1", "mean": 0.87, "tensor": [[0.34, -0.15, 0.13], [-0.09, 1.65, -0.96], [0.05, -0.45, 0.63]]}, {"site": "H2", "mean": 0.87, "tensor": [[1.36, -0.12, -0.57], [-0.54, 0.39, 0.33], [-0.87, 0.16, 0.88]]}, {"site": "H3", "mean": 0.72, "tensor": [[0.6, -0.06, 0.33], [-0.05, 0.42, -0.2], [0.44, -0.27, 1.13]]}, {"site": "H4", "mean": 0.84, "tensor": [[1.55, -0.64, 0.65], [-0.25, 0.48, -0.1], [0.35, -0.13, 0.5]]}, {"site": "H5", "mean": 0.95, "tensor": [[0.61, 0.17, -0.57], [0.31, 0.53, -0.69], [-0.57, -0.39, 1.71]]}, {"site": "P1", "mean": 3.26, "tensor": [[3.95, -0.45, -0.58], [-1.12, 3.69, 0.65], [-0.55, 0.62, 2.13]]}, {"site": "P2", "mean": 3.3, "tensor": [[3.8, 0.95, -0.07], [0.52, 3.99, 0.47], [-0.4, 0.01, 2.11]]}, {"site": "P3", "mean": 3.46, "tensor": [[3.18, 0.03, 0.1], [-0.21, 3.19, 0], [0.99, 0.34, 4.02]]}, {"site": "O1", "mean": -1.53, "tensor": [[-1.79, 0.94, 0.04], [1.01, -1.74, -0.08], [0.35, -0.38, -1.06]]}, {"site": "O2", "mean": -1.57, "tensor": [[-1.85, -0.94, -0.32], [-1.06, -1.77, -0.33], [0.1, 0.1, -1.07]]}, {"site": "O3", "mean": -1.54, "tensor": [[-1.67, 0.87, 0.8], [0.89, -1.67, -0.55], [0.4, -0.21, -1.29]]}, {"site": "O4", "mean": -1.79, "tensor": [[-1.54, 0.46, 0.32], [0.56, -2.63, -0.16], [0.44, -0.35, -1.2]]}, {"site": "O5", "mean": -1.82, "tensor": [[-1.57, -0.14, -0.77], [-0.1, -1.1, 0.1], [-1.08, -0.04, -2.81]]}, {"site": "O6", "mean": -1.43, "tensor": [[-1.0, 0.17, 0.04], [0.45, -2.47, 0.04], [0.12, 0, -0.83]]}, {"site": "O7", "mean": -1.6, "tensor": [[-1.75, -0.91, 0.03], [-0.76, -1.79, 0.52], [-0.25, 0.32, -1.26]]}, {"site": "O8", "mean": -1.39, "tensor": [[-2.42, -0.13, -0.2], [0.05, -1.04, -0.04], [-0.02, 0.01, -0.72]]}, {"site": "O9", "mean": -1.46, "tensor": [[-1.39, 0.23, 0.45], [0.49, -1.33, -0.63], [0.48, -0.75, -1.66]]}, {"site": "O10", "mean": -1.74, "tensor": [[-2.63, -0.04, 0.16], [-0.36, -1.18, 0.33], [0.42, 0.28, -1.4]]}, {"site": "O11", "mean": -1.52, "tensor": [[-1.1, 0.13, 0.09], [0.16, -1.44, 0.75], [-0.24, 0.68, -2.03]]}, {"site": "O12", "mean": -1.3, "tensor": [[-1.46, -0.16, 0.14], [-0.14, -0.86, 0.28], [0.05, 0.34, -1.56]]}], "infrared_active_frequencies_cm-1": [42, 50, 55, 59, 93, 98, 114, 119, 145, 155, 155, 169, 178, 180, 202, 221, 234, 283, 307, 351, 356, 368, 392, 415, 424, 453, 459, 477, 483, 500, 506, 523, 555, 558, 634, 641, 654, 792, 800, 850, 894, 903, 909, 921, 953, 970, 973, 990, 1025, 1039, 1096, 1119, 1123, 1209, 1222, 1257, 1283, 1292, 2677, 2854, 2981, 3038, 3324], "permittivity_that_each_adds": [0.49, 0.45, 0.16, 0.22, 0.01, 0.05, 0.11, 0.07, 0.03, 0.05, 0.07, 0.03, 0.23, 0.05, 0.13, 0.06, 0.12, 0.04, 0.12, 0.02, 0.02, 0.01, 0.04, 0.01, 0.01, 0.04, 0.06, 0.02, 0.09, 0.04, 0.05, 0.03, 0.05, 0.05, 0.01, 0.02, 0.03, 0.01, 0.02, 0.03, 0.02, 0.02, 0.0, 0.0, 0.01, 0.09, 0.08, 0.04, 0.02, 0.02, 0.04, 0.03, 0.03, 0.03, 0.01, 0.0, 0.0, 0.01, 0.03, 0.04, 0.03, 0.03, 0.01], "other_optical_frequencies_cm-1": [37, 44, 46, 57, 66, 80, 85, 98, 111, 124, 140, 147, 166, 171, 181, 187, 203, 244, 254, 268, 286, 297, 332, 344, 362, 391, 404, 411, 448, 469, 482, 490, 495, 511, 530, 574, 598, 631, 638, 669, 799, 824, 856, 898, 910, 914, 921, 939, 956, 984, 999, 1003, 1052, 1097, 1132, 1139, 1218, 1246, 1257, 1277, 1299, 2692, 2850, 2963, 3040, 3329], "highest_polar_longitudinal_frequency_cm-1": 3344}, "structure": {"cell": {"a": 8.675, "b": 8.668, "c": 8.818, "alpha": 116.86, "beta": 102.05, "gamma": 97.34}, "sites": [["Cs", "2i", 0.1541, 0.2617, 0.4301], ["Re", "2i", 0.0605, 0.5418, 0.1412], ["H", "2i", 0.2035, 0.9744, 0.9825], ["H", "2i", 0.301, 0.9729, 0.7346], ["H", "2i", 0.4303, 0.7391, 0.3204], ["H", "2i", 0.4339, 0.3041, 0.9391], ["H", "2i", 0.443, 0.701, 0.7773], ["P", "2i", 0.1748, 0.2283, 0.8898], ["P", "2i", 0.2628, 0.7433, 0.9987], ["P", "2i", 0.3734, 0.7436, 0.5461], ["O", "2i", 0.0323, 0.2417, 0.7608], ["O", "2i", 0.1221, 0.5996, 0.8296], ["O", "2i", 0.1648, 0.3345, 0.0824], ["O", "2i", 0.1738, 0.0362, 0.8384], ["O", "2i", 0.2006, 0.6379, 0.4353], ["O", "2i", 0.2175, 0.9273, 0.0686], ["O", "2i", 0.2654, 0.6966, 0.15], ["O", "2i", 0.3338, 0.3219, 0.875], ["O", "2i", 0.3857, 0.9437, 0.6705], ["O", "2i", 0.4227, 0.7504, 0.9587], ["O", "2i", 0.4584, 0.6625, 0.655], ["O", "2i", 0.5114, 0.2568, 0.5685]], "relaxed_in": "r²SCAN", "starting_structure": "a calculated one from the Open Quantum Materials Database"}, "ground_state": {"method": "r²SCAN", "program": "dft", "energy_above_hull_meV_per_atom": 0, "magnetic_order": "antiferromagnetic"}, "notes_on_the_results": {"notes": ["Of the 3.74 that the ions add to the mean permittivity, 0.49 comes from the vibration at 42 cm⁻¹ (kinetic energy 68% Cs and 17% O) and 0.45 from that at 50 cm⁻¹ (75% Cs and 10% Re). The polar vibrations' mean frequency, weighted by what each adds and taken over inverse squares, is 77 cm⁻¹.", "The lowest optical vibration's kinetic energy is 82% Cs and 13% O, and the highest one's 94% H.", "A proton lies in a short hydrogen bond, which harmonic vibrations describe poorly.", "The structure's symmetry forbids piezoelectricity.", "For comparison, the crystal was relaxed again and calculated wholly in PBEsol, with a U of 2.5 eV on Re. Its volume there is 1.4% larger. Its gap on the k-mesh is then 2.44 eV. That gives a mean electronic permittivity of 2.69 and a static one of 7.39, with the lowest vibration at 30 cm⁻¹. That relaxation, and any run in PBEsol with phonons or Berry phases, count in this record's times, but not in its values.", "The remaining notes are on the crystal's structure and ground state.", "Without a U, the gap in r²SCAN of a compound with moments on an open d shell can be several times too narrow."]}, "run_times": {"this_property": ["r²SCAN finite-difference Γ-point phonons with their ground state (44 atoms, 3×3×3 k-mesh, spin-polarised): 2.2 h on 16 vCPUs (Intel Xeon).", "r²SCAN single point with Berry-phase polarisation, 133 runs (44 atoms, 4×4×4 k-mesh, spin-polarised): 37 s to 2.5 min each on 16 vCPUs, summing to 3.1 h.", "HSE06 single point (44 atoms, 8 k-points, spin-polarised): 1.7 min on 16 vCPUs (Intel Xeon).", "HSE06 DFPT permittivity and Born charges with their ground state (44 atoms, 8 k-points, further k-points of its own for the field's response, spin-polarised): 11 min on 32 vCPUs (Intel Xeon).", "PBEsol+U single point, 3 runs (44 atoms, spin-polarised): from 26 s (3×3×3 k-mesh) to 85 s (96 k-points) on 16 vCPUs (Intel Xeon), summing to 2.4 min.", "PBEsol+U search for the lowest filling of the orbitals (44 atoms, 8 k-points, spin-polarised, light settings): 2.0 min on 4 vCPUs (Intel Xeon).", "PBEsol+U relaxation (44 atoms, 3×3×3 k-mesh, spin-polarised, 12 steps): 87 s on 16 vCPUs (Intel Xeon).", "PBEsol+U single point with band energies, 2 runs (44 atoms, 96 k-points, spin-polarised): 70 s (bands at 97 k-points) and 1.9 min (bands at 37 k-points) on 16 vCPUs.", "PBEsol+U DFPT Γ-point phonons, permittivity and Born charges with their ground state (44 atoms, 36 k-points, further k-points of its own for the field's response, spin-polarised): 20 min on 16 vCPUs (Intel Xeon).", "Together these used 98 vCPU-hours."]}}